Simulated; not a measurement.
{"formula": "Cu6AuZn", "space_group": "P-6m2", "property": "plasma frequency and Fermi velocity", "method": {"name": "r²SCAN", "program": "The DFT code and BoltzTraP2 26.3.1", "known_error": "In our tests on 28 metals, its plasma frequencies missed the measured ones by 13% in the median and were mostly too high, most of all in the magnets Fe and FeSn, at 1.7 and 2.6 times the measured."}, "notes": ["BoltzTraP2 interpolated the bands from 432 irreducible k-points. The sums over the Fermi surface are at 300 K, without spin–orbit coupling. The plasma frequency is Drude's, unscreened. All electrons are taken to have one mean free path λ, which isn't calculated. Correlations that make electrons heavier are left out."], "structure": {"cell": {"a": 5.216, "c": 4.253}, "sites": [["Cu", "3j", 0.501, 0.499, 0], ["Cu", "3k", 0.8271, 0.1729, 0.5], ["Au", "1a", 0, 0, 0], ["Zn", "1d", "1/3", "2/3", 0.5]], "relaxed_in": "r²SCAN", "starting_structure": "a calculated one from the Alexandria database"}, "values": {"plasma_frequency_eV": 7.65, "rms_fermi_velocity_1e5_m_per_s": 10.1, "resistivity_times_mean_free_path_1e-16_ohm_m2": 8.82, "lowest_plasma_frequency_eV": 7.45, "highest_plasma_frequency_eV": 8.02, "resistivity_times_mean_free_path_along_best_axis_1e-16_ohm_m2": 8.34, "resistivity_times_mean_free_path_along_worst_axis_1e-16_ohm_m2": 9.08}, "ground_state": {"method": "r²SCAN", "program": "dft", "energy_above_hull_meV_per_atom": 21, "magnetic_order": "none"}, "notes_on_the_results": {"notes": ["The plasma frequency is 7.45 eV in the ab plane and 8.02 along c, with a root mean square of 7.65. On their own k-mesh, these sums have 0.28 states per eV and atom at the Fermi level.", "The resistivity times λ is 9.08 × 10⁻¹⁶ Ω m² in the ab plane and 8.34 along c, with a harmonic mean of 8.82."]}, "run_times": {"this_property": ["r²SCAN single point with band energies, 2 runs (8 atoms, 576 k-points): 19 s (bands at 72 k-points) and 32 s (bands at 189 k-points) on 4 vCPUs (AMD EPYC).", "r²SCAN single point with band energies, 3 runs (8 atoms, 576 k-points): from 11 s (bands at 320 k-points) to 19 s (bands at 432 k-points) on 16 vCPUs (AMD EPYC), summing to 47 s.", "BoltzTraP2, band interpolation and Boltzmann transport, 3 runs (8 atoms, 6 bands): from 15 s (189 irreducible k-points) to 20 s (432 irreducible k-points) on 4 vCPUs (AMD EPYC), summing to 53 s.", "Together these used 19 vCPU-minutes."]}}